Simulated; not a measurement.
{"formula": "RbSb2", "space_group": "C2/m", "property": "electronic permittivity and Born charges", "method": {"name": "HSE06 perturbation theory, with the ions held, on the structure from r²SCAN+rVV10", "program": "dft", "known_error": "In our tests of HSE06 on 19 crystals without moments, the electronic permittivity was typically 2% from the measured one, and at worst 35% too low."}, "notes": ["The indices and the reflectance, at normal incidence, hold well below the gap and above the vibrations, and the polarisability is by Clausius and Mossotti's relation. A single permittivity is a mean over directions, and the single index and the reflectance follow from the mean electronic permittivity. The principal indices are listed lowest first, and the birefringence is their spread.", "Tensors have x along a and y in the plane of a and b, and a Born tensor is that of the atom at its site's listed position, with a row for each direction of the field. An element's sites are numbered in the structure's order.", "The structure's stability wasn't tested in HSE06.", "The values leave out spin–orbit coupling.", "The remaining notes are on the crystal's structure and ground state.", "Without spin–orbit coupling, a narrow gap in r²SCAN+rVV10 of a compound of Sb, Te, Hg or Tl can be too wide as well as too narrow."], "caution": "Some of these results are doubtful; see the notes after them.", "values": {"electronic_permittivity": 7.73, "refractive_index": 2.78, "principal_refractive_indices": [2.274, 2.833, 3.162], "birefringence": 0.887, "reflectance_below_the_gap": 0.222, "electronic_polarisability_Å3_per_formula_unit": 19.8, "electronic_permittivity_tensor": [[5.17, 0, 0], [0, 10.0, 0], [0, 0, 8.02]], "born_charges_e": [{"site": "Rb", "mean": 1.31, "tensor": [[1.5, 0, -0.01], [0, 1.0, 0], [-0.01, 0, 1.43]]}, {"site": "Sb1", "mean": -0.09, "tensor": [[-0.73, 0, 0.24], [0, 0.38, 0], [0.22, 0, 0.08]]}, {"site": "Sb2", "mean": -1.22, "tensor": [[-0.77, 0, -0.22], [0, -1.38, 0], [-0.21, 0, -1.51]]}]}, "structure": {"cell": {"a": 13.911, "b": 4.166, "c": 8.592, "beta": 105.25}, "sites": [["Rb", "4i", 0.1637, 0, 0.1993], ["Sb", "4i", 0.0968, 0, 0.6093], ["Sb", "4i", 0.4331, 0, 0.1847]], "relaxed_in": "r²SCAN+rVV10", "starting_structure": "a calculated one from the Materials Project"}, "ground_state": {"method": "r²SCAN+rVV10", "program": "dft", "energy_above_hull_meV_per_atom": 0, "magnetic_order": "none"}, "notes_on_the_results": {"notes": ["Where the gap without exact exchange is narrow or closed, as it is here, HSE06's electronic permittivity can be far off."]}, "run_times": {"this_property": ["HSE06 single point (6 atoms, 36 k-points): 10 s on 16 vCPUs (AMD EPYC).", "HSE06 DFPT permittivity and Born charges with their ground state (6 atoms, 36 k-points, 672-point k-mesh for the field's response in a reduced basis, 12-point k-mesh for the exact exchange in that response): 34 min on 32 vCPUs (Intel Xeon).", "Together these used 18 vCPU-hours."]}}